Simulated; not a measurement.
{"formula": "C24H30B2N2O2", "space_group": "P-1", "property": "Bader charges", "method": {"name": "r²SCAN+rVV10, with Bader's analysis of the density", "program": "our DFT code", "known_error": "In our tests on over 100 crystals, our DFT code's and VASP's mean charges of an element differed by 0.01 e in the median, and by about 0.3 e at most, in perchlorates, where our DFT code's match a calculation with all the electrons."}, "notes": ["Sites are numbered by element in the order of the structure's list, and are given only where an element's atoms differ by 0.05 e or more.", "A Bader charge is not an oxidation state: in a salt it's usually smaller, and in an alloy it also counts how the atoms share the space.", "Our own script averages the atoms' charges, and gives any maximum of the density on a bond between two like atoms of a non-metal or metalloid to those atoms."], "caution": "The crystal's structure or ground state is in some doubt; see the notes after the results.", "values": {"mean_charges_e": {"C": 0.04, "H": 0.02, "B": 2.14, "O": -1.36, "N": -1.47}, "charges_of_unlike_sites_e": {"C1": -0.02, "C2": 0.65, "C3": -0.03, "C4": 0.01, "C5": -0.01, "C6": -0.55, "C7": -0.01, "C8": -0.57, "C9": 0.5, "C10": -0.02, "C11": 0.49, "C12": -0.01, "H1": -0.03, "H2": 0.0, "H3": 0.09, "H4": 0.0, "H5": 0.1, "H6": -0.04, "H7": -0.01, "H8": 0.05, "H9": -0.02, "H10": -0.04, "H11": 0.11, "H12": 0.0, "H13": -0.03, "H14": 0.08, "H15": -0.02}, "mean_basin_volumes_Å3": {"C": 9.9, "H": 6.6, "B": 1.9, "O": 14.2, "N": 11.8}}, "structure": {"cell": {"a": 6.922, "b": 7.177, "c": 10.797, "alpha": 82.2, "beta": 79.11, "gamma": 69.62}, "sites": [["C", "2i", 0.0341, 0.2283, 0.0612], ["C", "2i", 0.0652, 0.1354, 0.4087], ["C", "2i", 0.14, 0.8148, 0.5301], ["C", "2i", 0.1646, 0.1853, 0.7328], ["C", "2i", 0.2084, 0.9469, 0.4403], ["C", "2i", 0.2145, 0.083, 0.1245], ["C", "2i", 0.2104, 0.2995, 0.6242], ["C", "2i", 0.37, 0.3722, 0.1488], ["C", "2i", 0.3244, 0.0272, 0.7755], ["C", "2i", 0.4466, 0.4805, 0.2314], ["C", "2i", 0.4269, 0.9002, 0.3844], ["C", "2i", 0.4146, 0.2552, 0.5654], ["H", "2i", 0.038, 0.8453, 0.99], ["H", "2i", 0.0868, 0.334, -0.0072], ["H", "2i", 0.0075, 0.2173, 0.783], ["H", "2i", 0.0889, 0.6842, 0.8691], ["H", "2i", 0.087, 0.4223, 0.5878], ["H", "2i", 0.1677, 0.9604, 0.178], ["H", "2i", 0.2357, 0.48, 0.1093], ["H", "2i", 0.2461, 0.669, 0.5551], ["H", "2i", 0.3253, 0.5409, 0.3106], ["H", "2i", 0.3452, 0.012, 0.0523], ["H", "2i", 0.2977, 0.9302, 0.8578], ["H", "2i", 0.4905, 0.6052, 0.1789], ["H", "2i", 0.488, 0.3252, 0.0652], ["H", "2i", 0.4527, 0.3386, 0.4787], ["H", "2i", 0.4159, 0.6192, 0.7288], ["B", "2i", 0.2932, 0.1909, 0.2177], ["O", "2i", 0.1264, 0.2682, 0.3269], ["N", "2i", 0.4765, 0.0153, 0.281]], "relaxed_in": "r²SCAN+rVV10", "starting_structure": "a measured one from the Crystallography Open Database"}, "ground_state": {"method": "r²SCAN+rVV10", "program": "our DFT code", "energy_above_hull_meV_per_atom": 169, "magnetic_order": "none"}, "notes_on_the_results": {"notes": ["The remaining notes are on the crystal's structure and ground state.", "Its volume ends 8% smaller than in the measured structure from which it began. The calculation leaves out thermal and zero-point expansion.", "In our tests on crystals of molecules, so narrow a gap in r²SCAN+rVV10 was typically 25 to 40% narrower than HSE06's, which may itself be too narrow."]}, "run_times": {"this_property": ["Our DFT code, r²SCAN+rVV10 single point with Bader charges (60 atoms, 90 k-points): 36 s on 16 vCPUs (AMD EPYC)."]}}